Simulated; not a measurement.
{"formula": "Sr2Ag3InGe4", "space_group": "P-4m2", "property": "relaxed structure and formation energy", "method": {"name": "r²SCAN", "program": "dft", "known_error": "On alloys and other crystals with few anions or none in our tests, it missed measured formation enthalpies by 0.05 eV per atom and volumes by 1.5% on average. Its competing phases and elements may have used any of our builds. Put on one zero, their energies agreed within 0.13 meV per atom in nine of ten, but about one magnetic run in fifty ended in another state."}, "notes": ["A learned potential took the relaxation's first steps, and DFT finished it. No distortion of lower symmetry was looked for, except any that an order of spins or orbitals brings, so the crystal may be unstable against one.", "The hull is built from a list of measured and predicted phases of these elements, in the same method. Most of those were relaxed by a learned potential and then loosely by DFT, which in a few left the potential's cell as it was.", "In our tests the cohesive energies of 22 transition metals missed by 0.4 eV per atom on average, and a compound carries its elements' errors in proportion.", "The states at the Fermi level are averaged over about 0.1 eV.", "A label such as Ag1 counts that element's sites, in the structure's order.", "The formation energy is relative to fcc Sr (ferromagnetic in r²SCAN, unlike the real metal; the moments lower that metal by about 8 meV per Sr atom), fcc Ag, tetragonal In and diamond Ge.", "Our list of phases has no other structure of this formula, so none was compared."], "values": {"formation_energy_eV_per_atom": -0.325, "energy_above_hull_meV_per_atom": 55, "cohesive_energy_eV_per_atom": 3.34, "band_gap_eV": 0.0, "states_at_fermi_level_per_eV_per_atom": 0.27, "unenhanced_sommerfeld_coefficient_mJ_per_K2_per_mol_of_atoms": 0.63, "density_g_per_cm3": 6.71, "volume_Å3_per_atom": 22.36, "magnetic_order": "none", "dimensions_of_bonding": 3, "is_polar": false, "nearest_neighbours_Å": {"Ag–Ge": 2.57, "In–Ge": 2.76, "Sr–Ag": 3.35}, "neighbours": {"Sr": "6 Ag (4 at 3.35 and 2 at 3.71 Å), 8 Ge (4 at 3.37 and 4 at 3.56 Å) and 2 In at 3.71 Å", "Ag1": "4 Ge at 2.76 Å, 4 In at 3.11 Å and 4 Sr at 3.71 Å", "Ag2": "5 Ge (1 at 2.57 and 4 at 2.68 Å) and 4 Sr at 3.35 Å", "In": "4 Ge at 2.76 Å, 4 Ag at 3.11 Å and 4 Sr at 3.71 Å", "Ge1 and Ge2": "4 Ag at 2.68 Å, 4 Ge at 3.11 Å and 4 Sr at 3.56 Å [distorted cuboctahedron]", "Ge3": "3 Ag (1 at 2.57 and 2 at 2.76 Å), 2 In at 2.76 Å and 4 Sr at 3.37 Å"}, "lowest_mixture_of_other_formulas": [{"formula": "Sr2AgGe3", "space_group": "Fmmm", "share_of_atoms": 0.554, "formation_energy_eV_per_atom": -0.6, "structure_is_from": "OQMD"}, {"formula": "Ag3In", "space_group": "Pmmn", "share_of_atoms": 0.277, "formation_energy_eV_per_atom": -0.054, "structure_is_by_analogy": true}, {"formula": "Ge", "share_of_atoms": 0.092}, {"formula": "SrIn2Ge2", "space_group": "P-3m1", "share_of_atoms": 0.077, "formation_energy_eV_per_atom": -0.412, "structure_is_by_analogy": true}], "energy_above_that_mixture_meV_per_atom": 55}, "structure": {"cell": {"a": 4.396, "c": 11.571}, "sites": [["Sr", "2g", 0, 0.5, 0.2579], ["Ag", "1a", 0, 0, 0], ["Ag", "2g", 0, 0.5, 0.6331], ["In", "1b", 0.5, 0.5, 0], ["Ge", "1c", 0.5, 0.5, 0.5], ["Ge", "1d", 0, 0, 0.5], ["Ge", "2g", 0, 0.5, 0.8554]], "relaxed_in": "r²SCAN", "before_relaxation": {"source": "a calculated one from the Alexandria database", "space_group": "P-4m2", "cell": {"a": 4.436, "c": 11.674}, "sites": [["Sr", "2g", 0, 0.5, 0.2561], ["Ag", "1a", 0, 0, 0], ["Ag", "2g", 0, 0.5, 0.6336], ["In", "1b", 0.5, 0.5, 0], ["Ge", "1c", 0.5, 0.5, 0.5], ["Ge", "1d", 0, 0, 0.5], ["Ge", "2g", 0, 0.5, 0.8555]]}}, "notes_on_the_results": {"notes": ["No lower state came from starting with parallel spins."]}, "run_times": {"relaxation_and_ground_state": ["The learned potential PET-MAD, first guess at the structure, which DFT may not use (10 atoms): 11 s on 4 vCPUs (AMD EPYC).", "r²SCAN single point, 5 runs (10 atoms): from 15 s (144 k-points, light settings) to 31 s (384 k-points) on 4 vCPUs (AMD EPYC), summing to 1.9 min.", "r²SCAN relaxation (10 atoms, 196 k-points, 6 steps): 16 s on 16 vCPUs (AMD EPYC).", "r²SCAN single point with band energies (10 atoms, 196 k-points, bands at 121 k-points): 16 s on 16 vCPUs (AMD EPYC).", "Together these used 17 vCPU-minutes."]}}